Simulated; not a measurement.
{"formula": "Rb2KCdF6", "space_group": "P2_1/c", "property": "relaxed structure and formation energy", "method": {"name": "r²SCAN", "program": "dft", "known_error": "On oxides and halides in our tests, it missed measured formation enthalpies by 0.07 eV per atom and volumes by 1% on average. Its competing phases and elements may have used any of our builds. Put on one zero, their energies agreed within 0.13 meV per atom in nine of ten, but about one magnetic run in fifty ended in another state."}, "notes": ["The hull is built from a list of measured and predicted phases of these elements, in the same method. Most of those were relaxed by a learned potential and then loosely by DFT, which in a few left the potential's cell as it was.", "The states at the Fermi level are averaged over about 0.1 eV.", "A label such as F1 counts that element's sites, in the structure's order.", "The formation energy is relative to bcc Rb, bcc K, hcp Cd and F₂ molecules.", "Our list of phases has no other structure of this formula, so none was compared.", "Without a U, r²SCAN can turn an insulating oxide or halide with moments into a metal.", "r²SCAN can give a metal moments that are too large, or that the real one lacks, and can choose the wrong order."], "caution": "Some of these results are doubtful; see the notes after them.", "values": {"formation_energy_eV_per_atom": -2.536, "energy_above_hull_meV_per_atom": 17, "cohesive_energy_eV_per_atom": 3.4, "band_gap_eV": 0.0, "states_at_fermi_level_per_eV_per_atom": 0.87, "unenhanced_sommerfeld_coefficient_mJ_per_K2_per_mol_of_atoms": 2.05, "density_g_per_cm3": 3.81, "volume_Å3_per_atom": 19.0, "magnetic_order": "ferromagnetic", "kind_of_order_is_decided_in_this_method": false, "net_moment_μB_per_formula_unit": 1.0, "dimensions_of_bonding": 3, "is_polar": false, "nearest_neighbours_Å": {"Cd–F": 2.13, "K–F": 2.53, "Rb–F": 2.83}, "neighbours": {"Rb": "8 F at 2.83 to 3.19 Å [1 more F at 3.63 Å]", "K": "6 F (2 at 2.53, 2 at 2.54 and 2 at 2.56 Å) [KF₆ octahedron]", "Cd": "6 F (4 at 2.13 and 2 at 2.14 Å) [CdF₆ octahedron]", "F1": "1 Cd at 2.13 Å, 1 K at 2.53 Å and 2 Rb at 2.83 and 2.88 Å", "F2": "1 Cd at 2.13 Å, 1 K at 2.54 Å and 3 Rb (1 at 2.84, 1 at 3.10 and 1 at 3.18 Å)", "F3": "1 Cd at 2.14 Å, 1 K at 2.56 Å and 3 Rb (1 at 2.84, 1 at 3.07 and 1 at 3.19 Å)"}, "shortest_distances_of_other_pairs_Å": {"Rb–Cd": 3.75, "Rb–K": 3.76}, "lowest_mixture_of_other_formulas": [{"formula": "RbCdF3", "space_group": "Pm-3m", "share_of_atoms": 0.5, "formation_energy_eV_per_atom": -2.712, "structure_is_from": "the Materials Project"}, {"formula": "RbF2", "space_group": "I4/mmm", "share_of_atoms": 0.3, "formation_energy_eV_per_atom": -2.038, "structure_is_from": "Alexandria"}, {"formula": "KF", "space_group": "Fm-3m", "share_of_atoms": 0.2, "formation_energy_eV_per_atom": -2.929, "structure_is_from": "the Materials Project"}], "energy_above_that_mixture_meV_per_atom": 17}, "structure": {"cell": {"a": 6.39, "b": 6.535, "c": 11.102, "beta": 124.94}, "sites": [["Rb", "4e", 0.2607, 0.0432, 0.7503], ["K", "2a", 0, 0, 0], ["Cd", "2d", 0.5, 0, 0.5], ["F", "4e", 0.1986, 0.0253, 0.2727], ["F", "4e", 0.268, 0.688, 0.0362], ["F", "4e", 0.3585, 0.2331, 0.0434]], "relaxed_in": "r²SCAN", "before_relaxation": {"source": "a calculated one from the Alexandria database", "space_group": "P2_1/c", "cell": {"a": 6.514, "b": 6.683, "c": 11.326, "beta": 125.04}, "sites": [["Rb", "4e", 0.2595, 0.0444, 0.7492], ["K", "2a", 0, 0, 0], ["Cd", "2d", 0.5, 0, 0.5], ["F", "4e", 0.1915, 0.033, 0.2732], ["F", "4e", 0.2677, 0.6854, 0.0385], ["F", "4e", 0.3675, 0.2318, 0.0484]]}}, "notes_on_the_results": {"notes": ["DFT reaches this structure both by itself and after a learned potential has taken the relaxation's first steps. No distortion of lower symmetry was looked for, except any that an order of spins or orbitals brings, so the crystal may be unstable against one.", "The magnetic order is undecided, since the lowest states are too close to rank with confidence."]}, "run_times": {"relaxation_and_ground_state": ["The learned potential PET-MAD, first guess at the structure, which DFT may not use (20 atoms): 15 s on 4 vCPUs (AMD EPYC).", "r²SCAN single point, 3 runs (20 atoms): from 14 s (24 k-points, spin-polarised) to 32 s (60 k-points, light settings) on 4 vCPUs, summing to 60 s.", "r²SCAN single point, 15 runs (spin-polarised): from 7 s (20 atoms, 72 k-points, light settings) to 99 s (20 atoms, 240 k-points) on 16 vCPUs, summing to 7.1 min.", "r²SCAN relaxation, 2 runs (20 atoms, spin-polarised): 14 s (36 k-points, 4 steps) and 30 s (96 k-points, 5 steps) on 16 vCPUs (Intel Xeon).", "r²SCAN single point with band energies, 2 runs (20 atoms, 240 k-points, spin-polarised): 31 s (bands at 200 k-points) and 1.9 min (bands at 55 k-points) on 16 vCPUs.", "Together these used 2.8 vCPU-hours."]}}